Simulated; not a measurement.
{"material": "amorphous Sn₁₃Se₈₇", "family": "selector and phase-change alloys", "design": {"base": "Se", "second": "Sn", "second_percent": 13, "third": null, "third_percent": 0, "fourth": null, "fourth_percent": 0}, "nominal_atomic_percent": {"Se": 87.0, "Sn": 13.0}, "method": "One cell of this glass, which learned potentials quenched from the melt and DFT then relaxed. One cell's values scatter about the glass's. The melts were cooled under a load, which was chosen to bring six trial glasses near their measured densities. So fast a quench leaves more disorder than a real glass has, and the composition may really crystallise or unmix. The cells were relaxed in r²SCAN+rVV10 at one k-point, without spin, first by VASP and then more tightly by our DFT code, which moved this cell's atoms by up to 1.35 Å. The density, the neighbours, the spectrum and HSE06's levels are our DFT code's, of the cells as it left them. The moduli, the formation energy and any dielectric constant are VASP's, of the cells as VASP had left them. A cell counts as relaxed if no force is over 0.15 eV/Å. A learned potential proposes how the ions follow a strain or a field, and directions in which it slides are pinned. That can leave one cell's modulus a fifth too high. The moduli are Voigt's averages, an upper bound. Neighbours are counted within 0.4 Å of the sum of their covalent radii but not across four-membered rings, and their means are over the atoms. The mean bond length averages each kind of bond's median. The formation energy is from the elements' crystals and molecules, whose runs had their own cutoff and k-meshes, with no correction. The electrons' responses are plain r²SCAN's. The spectrum is our DFT code's, of independent electrons on a 2×2×2 mesh, with the empty bands raised by HSE06's shift. Tauc's line is fitted where α is 100,000 to 400,000 per cm. The index is at 1550 nm, from that spectrum alone. The index leaves out the defects' absorption, below the Tauc gap or under 0.25 eV in r²SCAN. From that cut up to the foot of the range of Tauc's fit, or to 0.2 eV above the cut if that is higher, ε₂ is capped by a curve of Tauc's form, (1 − cut/E)², which is scaled to meet the spectrum there, so that ε₂ falls to zero with no step. That shape is a choice. The cut, and the share of ε₂ that the cap keeps, are the whole glass's. A nearly gapless cell's index can be a fifth from the others'.", "check_against_measurements": {"summary": "Against measurements on chalcogenide films and glasses, this method's mean error, and its root-mean-square error in a change, were: density 3% low and 4% (32 cases, and 1 with no value); Young's modulus 14% low and 20% (32 cases); index 7% high and 11% (18 cases); dielectric constant κ 4% high and 24% (8 cases, and 2 with no value); Tauc gap 22% low and 29% (27 cases). Over amorphous materials of all sorts, they were 1% high and 2% for 50 bond lengths, and 1% high and 13% for 53 coordination numbers. Between like materials the Tauc gap did no better than predicting no change. There were too few cases to judge dielectric constant κ. No formation energy or thermal conductivity was compared. The check didn't have the cap on the spectrum, or our DFT code's relaxation, spectra and levels, so the errors with those are untested.", "properties": {"density": {"bar": "met", "least_change_taken_as_resolved": "10%"}, "Young's modulus": {"bar": "missed, with an error in a change of 20%, against a bar of 13% and 44% for predicting no change", "least_change_taken_as_resolved": "22%"}, "refractive index": {"bar": "missed, with an error in a change of 11%, against a bar of 3.5% and 22% for predicting no change", "least_change_taken_as_resolved": "13%"}, "mean bond length": {"bar": "missed, with an error in a change of 2.7% among films, against a bar of 2% and 22% for predicting no change", "least_change_taken_as_resolved": "4%"}, "mean coordination number": {"bar": "missed, with an error in a change of 13% (15% among films), against a bar of 10% and 69% for predicting no change", "least_change_taken_as_resolved": "17%"}}, "failed": {"Tauc gap, between like materials": "an error in a change of 29%, against a bar of 9% and 24% for predicting no change"}}, "atoms_in_the_cell": {"Se": 87, "Sn": 13}, "density_g_per_cm3": 4.486, "youngs_modulus_gpa": null, "mean_coordination": 2.32, "mean_bond_length_angstrom": 2.471, "formation_energy_ev_per_atom": -0.048, "refractive_index": 2.736, "tauc_gap_ev": 1.385, "bulk_modulus_gpa": null, "shear_modulus_gpa": null, "hse06_gap_between_levels_at_gamma_ev": 1.197, "failures": ["It gave no response to a field. As VASP had left it, its gap in r²SCAN is under 0.25 eV, which is too narrow for a finite field."], "structure_from_the_learned_potential": {"cubic_cell_side_angstrom": 14.613, "positions_angstrom": {"Se": [[13.385, 5.814, 0.861], [2.505, 1.176, 10.177], [6.416, 9.195, 2.51], [8.32, 6.201, 7.404], [2.664, 0.871, 5.116], [3.805, 0.82, 14.459], [8.617, 8.617, 9.689], [10.543, 13.268, 0.138], [7.913, 14.126, 7.253], [13.248, 1.29, 0.34], [1.368, 3.588, 0.899], [10.962, 8.223, 5.294], [1.41, 5.469, 8.461], [3.506, 7.953, 5.999], [2.637, 5.548, 0.108], [2.779, 0.583, 2.859], [13.925, 1.735, 3.882], [12.457, 7.348, 13.956], [12.071, 4.943, 7.015], [12.655, 9.697, 5.984], [5.354, 3.514, 8.496], [6.762, 1.591, 4.704], [3.998, 11.476, 12.762], [9.659, 5.049, 12.282], [11.972, 2.94, 3.286], [8.106, 0.961, 14.013], [7.939, 8.719, 13.309], [0.639, 5.071, 4.262], [2.084, 8.015, 2.972], [14.129, 12.787, 3.64], [8.138, 6.972, 4.001], [10.349, 9.374, 1.234], [3.366, 7.105, 11.373], [9.162, 3.552, 10.539], [9.867, 0.419, 6.339], [5.802, 13.889, 4.615], [4.865, 13.86, 2.596], [8.573, 10.615, 4.988], [10.87, 1.92, 7.772], [6.494, 6.655, 10.56], [3.618, 3.052, 5.528], [3.212, 11.29, 8.985], [5.699, 3.881, 12.915], [12.445, 11.854, 14.472], [0.136, 1.806, 7.106], [4.174, 7.728, 13.536], [4.656, 6.002, 5.295], [11.861, 7.18, 3.391], [4.75, 0.355, 10.315], [14.408, 0.658, 13.022], [8.922, 6.067, 2.026], [3.086, 10.033, 2.162], [6.988, 5.237, 1.025], [3.229, 13.075, 7.45], [8.417, 5.029, 5.393], [5.399, 11.183, 9.798], [14.296, 2.345, 9.354], [2.657, 3.23, 11.278], [2.954, 11.949, 5.415], [8.437, 1.112, 1.684], [4.276, 7.974, 8.249], [11.48, 12.86, 7.755], [13.66, 3.956, 11.992], [9.686, 8.411, 11.84], [10.233, 9.664, 8.379], [6.567, 11.042, 1.035], [1.282, 11.261, 1.36], [14.562, 8.373, 6.353], [1.695, 11.77, 12.33], [14.356, 13.228, 9.518], [8.735, 12.406, 10.906], [12.967, 14.428, 4.847], [9.126, 0.103, 10.805], [7.099, 13.455, 13.666], [3.493, 6.326, 2.118], [0.645, 11.472, 5.227], [9.253, 12.529, 3.849], [12.405, 7.446, 9.969], [9.928, 3.761, 14.236], [1.229, 7.981, 11.209], [12.765, 11.509, 9.268], [11.31, 0.356, 11.61], [6.505, 2.274, 2.571], [6.62, 10.626, 7.856], [6.273, 10.218, 4.634], [12.336, 10.512, 1.771], [0.805, 10.281, 13.876]], "Sn": [[8.903, 11.955, 8.368], [13.796, 6.501, 11.905], [6.494, 6.409, 13.296], [4.77, 13.941, 12.669], [9.068, 11.583, 1.451], [1.38, 3.929, 6.419], [6.649, 4.102, 10.61], [12.518, 3.679, 14.285], [13.762, 6.587, 7.987], [1.873, 2.16, 13.465], [12.463, 0.433, 9.302], [12.73, 5.07, 4.571], [5.752, 5.946, 7.692]]}}, "structure_relaxed_by_dft": {"cubic_cell_side_angstrom": 14.603, "positions_angstrom": {"Se": [[13.459, 6.169, 0.653], [3.327, 0.589, 10.351], [6.527, 9.226, 2.202], [8.1, 6.173, 7.219], [2.755, 0.842, 5.228], [3.874, 0.901, 14.572], [8.283, 8.55, 9.58], [10.916, 13.441, 1.51], [7.873, 13.746, 7.465], [13.233, 1.36, 0.265], [1.306, 3.547, 0.692], [10.771, 8.109, 5.174], [1.469, 5.463, 8.376], [3.095, 7.724, 5.694], [2.595, 5.526, 14.467], [2.527, 0.311, 3.022], [13.932, 1.866, 3.935], [12.257, 7.403, 13.66], [12.293, 4.713, 6.723], [12.452, 9.561, 6.0], [5.209, 3.418, 8.358], [6.678, 1.387, 4.836], [4.485, 11.701, 12.84], [9.756, 5.116, 12.002], [12.066, 3.007, 2.984], [8.54, 1.351, 14.266], [7.599, 8.697, 13.171], [0.738, 5.025, 4.059], [2.057, 7.785, 2.87], [13.748, 12.8, 3.906], [7.89, 6.894, 3.761], [10.435, 9.424, 1.049], [3.213, 7.183, 11.254], [9.048, 3.524, 10.407], [9.8, 0.062, 6.393], [5.812, 13.682, 4.503], [4.725, 13.819, 2.55], [7.888, 10.13, 5.439], [10.678, 1.798, 7.637], [6.26, 6.56, 10.385], [3.661, 3.099, 5.316], [3.049, 11.8, 9.278], [5.404, 3.875, 12.774], [12.534, 12.179, 0.31], [0.593, 1.725, 7.405], [4.01, 7.768, 13.437], [4.757, 6.05, 5.181], [11.751, 7.249, 3.232], [5.697, 0.517, 10.719], [14.34, 0.573, 12.949], [8.874, 6.007, 1.852], [3.046, 9.908, 2.283], [7.073, 5.03, 0.722], [3.335, 13.127, 7.385], [7.856, 4.98, 5.233], [5.176, 10.788, 9.684], [14.014, 2.706, 9.211], [2.587, 2.706, 10.961], [2.737, 11.779, 5.535], [8.811, 1.646, 1.933], [3.673, 7.949, 8.013], [11.702, 12.827, 7.809], [14.018, 4.16, 11.888], [9.372, 8.5, 11.732], [9.899, 9.71, 8.31], [6.906, 11.338, 1.128], [1.265, 11.233, 1.568], [14.425, 8.289, 6.032], [2.164, 12.244, 12.65], [14.48, 13.602, 9.599], [8.907, 12.493, 11.278], [12.934, 0.065, 5.057], [9.116, 0.234, 10.936], [7.678, 13.727, 14.13], [3.515, 6.199, 1.899], [0.382, 11.606, 5.518], [9.274, 11.858, 4.582], [12.315, 7.365, 9.64], [10.227, 4.068, 14.054], [1.138, 8.242, 11.13], [13.095, 11.719, 9.463], [11.319, 0.649, 11.636], [6.655, 2.35, 2.786], [5.419, 9.603, 7.691], [5.854, 10.079, 4.309], [12.584, 10.24, 1.607], [1.094, 10.61, 13.89]], "Sn": [[9.377, 12.143, 8.812], [13.731, 6.68, 11.669], [6.274, 6.35, 13.198], [5.367, 14.112, 13.065], [9.304, 11.484, 2.041], [1.419, 3.891, 6.29], [6.497, 3.973, 10.511], [12.87, 3.854, 14.207], [13.801, 6.509, 7.758], [1.897, 1.979, 13.337], [12.42, 0.647, 9.286], [12.814, 5.155, 4.277], [5.556, 5.904, 7.711]]}}, "structure_as_vasp_had_left_it": {"cubic_cell_side_angstrom": 14.594, "positions_angstrom": {"Se": [[13.421, 6.15, 0.739], [3.321, 0.59, 10.332], [6.342, 9.282, 2.285], [8.245, 5.992, 7.188], [2.725, 0.843, 5.226], [3.791, 0.885, 14.572], [8.708, 8.234, 9.628], [10.865, 13.419, 1.194], [7.716, 13.844, 7.287], [13.215, 1.386, 0.299], [1.332, 3.551, 0.731], [10.925, 8.015, 5.474], [1.565, 5.436, 8.368], [3.542, 7.972, 5.874], [2.525, 5.562, 14.501], [2.497, 0.317, 3.022], [13.896, 1.823, 3.999], [12.326, 7.408, 13.677], [12.426, 4.612, 6.784], [12.578, 9.548, 6.172], [5.137, 3.537, 8.463], [6.617, 1.442, 4.729], [4.351, 11.699, 12.83], [9.798, 5.054, 11.897], [12.05, 2.99, 3.028], [8.459, 1.323, 14.149], [7.431, 8.879, 13.109], [0.774, 5.013, 4.101], [2.109, 7.846, 2.957], [13.712, 12.772, 3.826], [7.749, 6.738, 3.717], [10.343, 9.351, 1.093], [3.263, 7.374, 11.205], [8.938, 3.394, 10.479], [9.697, 0.102, 6.32], [5.803, 13.705, 4.487], [4.663, 13.773, 2.547], [8.301, 9.955, 5.148], [10.61, 1.802, 7.593], [6.441, 6.551, 10.481], [3.629, 3.092, 5.385], [3.094, 11.71, 9.139], [5.167, 4.029, 12.862], [12.494, 12.034, 0.159], [0.568, 1.624, 7.465], [3.915, 7.908, 13.452], [4.702, 5.983, 5.315], [11.72, 7.233, 3.406], [5.684, 0.605, 10.778], [14.277, 0.599, 12.948], [8.869, 6.021, 1.815], [2.995, 9.987, 2.295], [7.146, 5.043, 0.539], [3.159, 13.155, 7.291], [7.904, 4.84, 5.193], [5.386, 11.519, 9.714], [13.926, 2.527, 9.253], [2.528, 2.689, 10.923], [2.74, 11.806, 5.408], [8.773, 1.667, 1.813], [4.283, 8.227, 8.066], [11.358, 12.767, 7.751], [14.088, 4.162, 11.922], [9.378, 8.577, 11.933], [10.196, 9.596, 8.467], [6.779, 11.375, 1.216], [1.154, 11.215, 1.537], [14.565, 8.311, 6.227], [2.034, 12.225, 12.627], [14.259, 13.359, 9.491], [8.678, 12.324, 11.046], [12.89, 14.583, 5.062], [8.965, 0.057, 10.777], [7.62, 13.678, 14.079], [3.515, 6.268, 1.9], [0.386, 11.519, 5.366], [9.476, 11.884, 4.438], [12.313, 7.176, 9.702], [10.234, 4.094, 13.993], [1.147, 8.317, 11.018], [12.73, 11.585, 9.4], [11.156, 0.438, 11.544], [6.606, 2.353, 2.656], [6.411, 10.483, 7.91], [6.041, 10.049, 4.505], [12.488, 10.208, 1.616], [1.016, 10.55, 13.858]], "Sn": [[8.874, 11.833, 8.528], [13.826, 6.687, 11.707], [6.165, 6.503, 13.209], [5.292, 14.096, 13.076], [9.263, 11.514, 1.906], [1.353, 3.824, 6.35], [6.406, 3.952, 10.666], [12.857, 3.87, 14.198], [13.878, 6.449, 7.843], [1.852, 1.998, 13.315], [12.261, 0.475, 9.2], [12.845, 5.112, 4.322], [5.717, 5.968, 7.8]]}}, "notes_on_the_results": {"why_null": "Values of youngs_modulus_gpa, bulk_modulus_gpa and shear_modulus_gpa that aren't known to be sound are left out."}, "run_times": ["melt and quench on a learned NEP in LAMMPS, and an anneal on PET-MAD-S 1.6, 6 runs (100 atoms): 993 to 1,337 s each on 4 vCPUs (AMD EPYC, Intel Xeon).", "r²SCAN+rVV10 relaxation in our DFT code, 6 runs (100 atoms): 81 to 218 s each on 8 vCPUs (AMD EPYC, Intel Xeon).", "r²SCAN optical spectrum and HSE06 levels in our DFT code, 6 runs (100 atoms): 106 to 261 s each on 16 vCPUs (AMD EPYC)."]}